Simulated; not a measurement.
{"formula": "RaSrZrSnO6", "space_group": "F-43m", "property": "spin–orbit splittings at the band edges", "method": {"name": "r²SCAN with spin–orbit coupling", "program": "dft", "known_error": "In our tests on 11 semiconductors with no atom heavier than tellurium, r²SCAN's split-off energies were typically 5% under the measured ones (in Carrier and Wei, arXiv:cond-mat/0403409), while its gaps are usually too narrow, and its spin splittings have had only one test against measurement (Sakano et al., arXiv:1205.3005)."}, "notes": ["The bands, and so the gap, were made self-consistent with spin–orbit coupling, with no atom moved.", "The remaining notes are on the crystal's structure and ground state.", "Nearly all the compounds of Ra from which the hull is built are copies of like elements' compounds, so a missing competing phase is likelier than usual.", "The gap in r²SCAN is typically 20 to 30% too narrow, by our tests."], "structure": {"cell": {"a": 8.317}, "sites": [["Ra", "4a", 0, 0, 0], ["Sr", "4b", 0.5, 0.5, 0.5], ["Zr", "4c", 0.25, 0.25, 0.25], ["Sn", "4d", 0.75, 0.75, 0.75], ["O", "24g", 0.5015, 0.25, 0.25]], "relaxed_in": "r²SCAN", "starting_structure": "a guess, made by putting other elements into another crystal's structure, with its cell estimated from like compounds, by learned potentials and a fit to DFT's volumes"}, "values": {"r²SCAN_gap_without_the_coupling_eV": 4.84, "r²SCAN_gap_with_the_coupling_eV": 4.84, "valence_top_at": "Γ", "conduction_bottom_at": "X", "valence_split_off_energy_eV": 0.018, "valence_spin_splitting_meV": 0, "conduction_spin_splitting_meV": 0, "conduction_spin_splitting_coefficient_α_eV_Å": "under 0.05"}, "ground_state": {"method": "r²SCAN", "program": "dft", "energy_above_hull_meV_per_atom": 27, "magnetic_order": "none"}, "notes_on_the_results": {"notes": ["Without the coupling, the valence edge at Γ is a threefold level. With it, the edge there is fourfold, counting spins, and a twofold level lies 18 meV lower, which is the split-off energy.", "Without the coupling, the conduction edge isn't a threefold level that lies clear of the other bands, so it gets no split-off energy.", "Spins at the valence edge: the band's two branches lie within 1 meV of each other. At Γ the level is fourfold, or nearly, so no one linear coefficient describes it.", "Spins at the conduction edge: the band's two branches lie within 1 meV of each other. Near X they have no splitting that is linear in k, or one with a coefficient under 0.05 eV Å. The fit gives about 0.013, which is too small to be resolved here."]}, "run_times": {"this_property": ["r²SCAN+SOC single point with band energies (10 atoms, 4×4×4 k-mesh, with a search for the band edges over many further k-points): 31 s on 16 vCPUs (Intel Xeon)."]}}